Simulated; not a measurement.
{"formula": "Ba2Al", "space_group": "C2/m", "property": "orbital make-up of the electronic states", "method": {"name": "r²SCAN+rVV10, with Löwdin's projections of the states", "program": "our DFT code", "known_error": "In our tests on 61 crystals, our DFT code and VASP agreed within 0.05 eV on a centre and 1 point on a share nine times in ten, but another choice of orbitals often changes a share by 10 to 60% of itself, and typically moves a centre by 0.1 eV, or by 0.3 for an early metal's d and 0.7 for a metal's p."}, "notes": ["Our DFT code projects the states on free atoms' orbitals, made orthogonal by Löwdin's method, and our own script averages over energy, so counts and shares are approximate."], "caution": "The crystal's structure or ground state is in some doubt; see the notes after the results.", "values": {"filled_shells": null, "shares_at_the_fermi_level_percent": null}, "structure": {"cell": {"a": 18.144, "b": 4.6, "c": 6.923, "beta": 102.82}, "sites": [["Ba", "4i", 0.0821, 0, 0.2904], ["Ba", "4i", 0.3429, 0, 0.1737], ["Al", "4i", 0.2629, 0, 0.6047]], "relaxed_in": "r²SCAN+rVV10", "starting_structure": "a calculated one from the Alexandria database"}, "ground_state": {"method": "r²SCAN+rVV10", "program": "our DFT code", "energy_above_hull_meV_per_atom": 41, "magnetic_order": "ferromagnetic", "kind_of_order_is_decided_in_this_method": false}, "notes_on_the_results": {"notes": ["A run for this analysis departs from the ground state's: a moment differs by 0.82 μB. So one of the two isn't converged, or they are in different states. For that reason its figures, which follow, don't count as the crystal's values. Filled states per atom, of the shells that this analysis covers, with their centre, and in brackets their mean energies around the 10% and the 90% mark: Ba 5p, 6.0 electrons at −14.35 eV (−14.57 to −14.18); Al 3p, 2.9 electrons at −1.39 eV (−5.39 to −0.29). Energies are from the Fermi level, and states are counted down to −17 eV. A shell may have gaps between its marks, and a little weight in a distant band can pull either one far out.", "A run for this analysis departs from the ground state's: a moment differs by 0.82 μB. So one of the two isn't converged, or they are in different states. For that reason its figures, which follow, don't count as the crystal's values. States at the Fermi level, per eV and per atom of each element: Ba 5d 0.862 and Al 3p 0.609. So the states there are 63% Ba 5d, 22% Al 3p and 15% in other orbitals. The d shell of Ba is wide enough to take in part of its neighbours' states, so its share can be too high. All the states, of both spins, per eV and atom: 0.916 at the Fermi level. Below it they average 0.971 over 0.3 eV and 0.899 over 1.5 eV, and above it 0.917 and 1.164. Within 1.5 eV of the Fermi level, and averaged over about 0.1 eV, that density is highest (1.57) at +0.65 eV. It is lowest (0.56) at −0.95 eV.", "The remaining notes are on the crystal's structure and ground state.", "The crystal's strongest bonds, judged by their lengths, formed layers before its relaxation, and now form a three-dimensional network.", "The magnetic order is undecided, since a rougher run with opposed spins, which are slight within the atomic spheres, ended near or below parallel spins and wasn't followed up. DFT often gives a metal weak moments that the real one lacks, so this one's may not be real."]}, "run_times": {"this_property": ["Our DFT code, r²SCAN+rVV10 single point with density of states, 6 runs (6 atoms, 2,250-point k-mesh for the density of states, spin-polarised): from 3.0 min (384 k-points) to 14 min (1,152 k-points) on 16 vCPUs (AMD EPYC), summing to 50 min.", "Of these, the runs added for the analysis of the shells (methods run: r²SCAN+rVV10) used 6.6 vCPU-hours.", "Of these, the runs added for the analysis of the Fermi level (methods run: r²SCAN+rVV10) used 6.8 vCPU-hours.", "A calculation may also rest on runs that weren't added for it."]}}